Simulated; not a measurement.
{"formula": "CaAgAlF6", "space_group": "P-31c", "property": "Seebeck coefficient against doping and temperature", "of": {"carriers": "holes"}, "method": {"name": "Boltzmann equation at a constant relaxation time, on HSE06's bands with spin–orbit coupling, as our own script fitted them to its levels and r²SCAN's", "program": "The DFT code and BoltzTraP2 26.3.1", "known_error": "In our only tests with gaps over 1 eV in r²SCAN, on three oxides and TiCoSb, whose gaps reach 2.2 eV, it fell short of all 14 measured coefficients, typically by a third. Our checks add no k-points between the lines that a note describes, so a value can occasionally be off by several times what they show, above all where many bands cross near an edge, as in a supercell."}, "notes": ["Each mass is that of one parabolic band with as many holes and the same conductivity or Seebeck coefficient.", "The values without an axis are for grains of all orientations side by side.", "While one sign of carrier conducts, the coefficient depends on how the relaxation time changes with energy, and not on its length. The second set of values has scattering in proportion to the density of states, which in doped crystals missed measurements by more, nearly always falling short, and sometimes had the wrong sign.", "Doping only moves the Fermi level in the static crystal's bands, which is crude at 10²¹ per cm³. Phonon drag and polarons are left out, and whether the crystal can be so doped or so heated isn't calculated.", "The remaining notes are on the crystal's structure and ground state.", "r²SCAN puts Cu's and Ag's filled d levels too high, so such a compound's gap is typically 1 to 2 eV too narrow, and can close."], "caution": "Some of these results are doubtful; see the notes after them.", "values": {"net_doping_per_cm3": [1e+18, 1e+19, 1e+20, 1e+21], "seebeck_coefficient_microvolt_per_K": {"300 K": [819, 621, 422, 222], "600 K": [859, 660, 462, 262], "900 K": [875, 676, 478, 277]}, "seebeck_coefficient_with_scattering_by_density_of_states_microvolt_per_K": {"300 K": [797, 598, 400, 203], "600 K": [848, 649, 451, 252], "900 K": [867, 669, 470, 270]}, "seebeck_coefficient_by_axis_microvolt_per_K": {"a": {"300 K": [817, 618, 420, 220], "600 K": [857, 658, 460, 260], "900 K": [873, 675, 476, 276]}, "c": {"300 K": [823, 624, 426, null], "600 K": [null, null, null, null], "900 K": [null, null, null, null]}}, "conductivity_over_relaxation_time_1e18_per_ohm_m_s": {"300 K": [0.0033, 0.033, 0.33, 3.1], "600 K": [null, null, null, null], "900 K": [null, null, null, null]}, "conductivity_over_relaxation_time_by_axis_1e18_per_ohm_m_s": {"a": {"300 K": [0.0029, 0.029, 0.29, 2.8], "600 K": [0.0017, 0.017, 0.17, 1.6], "900 K": [0.0012, 0.012, 0.12, 1.1]}, "c": {"300 K": [0.0041, 0.041, 0.4, null], "600 K": [null, null, null, null], "900 K": [null, null, null, null]}}, "fermi_level_below_the_valence_band_top_eV": {"300 K": [-0.2, -0.14, -0.08, -0.01], "600 K": [-0.44, -0.32, -0.2, -0.08], "900 K": [-0.7, -0.52, -0.34, -0.16]}, "conductivity_mass_in_electron_masses": {"300 K": [8.5, 8.5, 8.5, 9.0], "600 K": [null, null, null, null], "900 K": [null, null, null, null]}, "seebeck_mass_in_electron_masses": {"300 K": [12, 12, 12, 12], "600 K": [8.5, 8.5, 8.4, 8.1], "900 K": [6.4, 6.4, 6.3, 6.1]}, "highest_power_factor_over_relaxation_time_1e10_W_per_m_K2_s": {"300 K": 15, "600 K": null, "900 K": null}, "doping_at_that_power_factor_per_cm3": {"300 K": 1e+21, "600 K": null, "900 K": null}, "seebeck_coefficient_at_that_power_factor_microvolt_per_K": {"300 K": 222, "600 K": null, "900 K": null}, "gap_of_these_bands_eV": 5.04}, "structure": {"cell": {"a": 5.589, "c": 9.226}, "sites": [["Ag", "2b", 0, 0, 0], ["Ca", "2c", "1/3", "2/3", 0.25], ["Al", "2d", "2/3", "1/3", 0.25], ["F", "12i", 0.0593, 0.4028, 0.6401]], "relaxed_in": "r²SCAN", "starting_structure": "a calculated one from the Alexandria database"}, "ground_state": {"method": "r²SCAN", "program": "dft", "energy_above_hull_meV_per_atom": 61, "magnetic_order": "none"}, "notes_on_the_results": {"notes": ["The holes are so heavy that they may hop rather than move in bands, which the calculation assumes.", "The bands are r²SCAN's, corrected by a fit to HSE06's own levels at 36 k-points. Near the edges the fit misses a point that is left out of it by about 1 meV, on average.", "The bands have a gap of 5.04 eV, against a gap of 3.46 eV in r²SCAN with spin–orbit coupling.", "Within 0.3 eV of their top, the valence bands have maxima at a point near k = (0.33, 0.33, 0.35) (2 valleys), at Γ (one valley), at a point near k = (0.33, 0.33, 0.35) (2 valleys, 0.03 eV lower), at Γ (one valley, 0.04 eV lower) and further off at other points. Here k is in the reciprocal axes of the conventional cell. Valleys with a barrier of under 15 meV between them count as one. Where two bands cross, the interpolation can make the crossing look like a valley.", "The sums count the calculated bands' states within 1.2 eV of the band edges, with BoltzTraP2's limit on the Fermi function's argument (fd._FD_XMAX) set to 60. For the second set, our script finds the mean squared velocity at each energy in bins of 0.005 meV, on up to eight randomly shifted k-meshes.", "BoltzTraP2 interpolated the bands from 150 k-points that symmetry leaves distinct, and misses further points near the edges by about 3 meV. The crystal's lattice planes lie up to 9.2 Å apart, so each k-point near a band edge was put on a line of 16 across the zone, at right angles to those planes. As a check, the sums were repeated with lines of half as many, and with a Fourier series that is smoother from one line to the next, each time with other random shifts. That changes the given tables of Seebeck coefficients and conductivities by 5% or less, with a coefficient's size taken as at least 86 μV/K and at most 500. Any that it changes by over 5%, or doesn't give, is null, as is an axis's coefficient wherever its conductivity is. So is any mass or power factor that rests on one, or itself changes by over 10%, or whose best doping isn't settled.", "The highest power factor is sought among the dopings of 10¹⁷ to 10²¹ per cm³ that give the coefficient the carriers' own sign, and leave the Fermi level within 0.5 eV of the gap. At 300 K it is still rising at one of those limits."]}, "run_times": {"this_property": ["r²SCAN+SOC single point with band energies, 3 runs (18 atoms, 48 k-points): from 13 s (bands at 6 k-points) to 35 s (bands at 52 k-points) on 16 vCPUs (Intel Xeon), summing to 70 s.", "Gaussian-process model of a hybrid's correction to the bands, 3 runs: 1 s each on 4 vCPUs (AMD EPYC), summing to 3 s.", "HSE06+SOC single point with band energies, 2 runs (18 atoms, 18 k-points, light settings): 3.7 min (bands at 12 k-points) and 5.4 min (bands at 18 k-points) on 16 vCPUs (Intel Xeon).", "r²SCAN+SOC single point with band energies, 2 runs (18 atoms, 48 k-points, bands at 56 k-points): 45 to 48 s each on 16 vCPUs (Intel Xeon).", "BoltzTraP2, band interpolation and Boltzmann transport, 3 runs (18 atoms, 12 bands): from 19 s (78 irreducible k-points) to 21 s (150 irreducible k-points) on 4 vCPUs (AMD EPYC), summing to 59 s.", "BoltzTraP2, band interpolation and search for valleys (18 atoms, 12 bands, 44 irreducible k-points): 3 s on 4 vCPUs (AMD EPYC).", "Together these used 3.2 vCPU-hours."]}}